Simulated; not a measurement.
{"formula": "Ba2RhN", "space_group": "P4/mmm", "property": "optical response and colour of a metal", "method": {"name": "r²SCAN+rVV10", "program": "dft", "known_error": "In our tests on 21 metals, its reflectance near 633 nm missed the measured one by 4 percentage points in the median, but by 19 to 28 in copper, TiN and AuAl₂, and in an earlier test by 38 in VN."}, "notes": ["The spectrum is that of independent particles, without local fields or spin–orbit coupling. The free electrons' damping isn't calculated, but taken as 0.1 eV. The transitions between bands are smeared by 0.1 eV, and their lifetimes, which would smooth peaks and dips, are left out.", "A reflectance is a flat surface's at normal incidence, and the colour is that of its mirror reflection in daylight. They and ε are means over polarisations. The film is free-standing and has that mean ε, and the sunlight is AM1.5G. The sphere is far smaller than the wavelength, and a value for a range is a mean over photon energy.", "These are the figures of the magnetic order that is given, and can change much with that order. The plasma energy and colour can be far off if the moments are false.", "The lowest plasmon is taken as the first energy at which ε₁ rises through zero with an ε₂ under 2, or under 5 if that zero is sharp. The strongest peak of energy loss can lie far higher."], "caution": "The crystal's structure or ground state is in some doubt; see the notes after the results.", "values": {"unscreened_plasma_energy_of_free_electrons_eV": 3.47, "least_unscreened_plasma_energy_over_polarisations_eV": 1.98, "polarisation_of_plasmon_and_onset": "along c", "lowest_plasmon_eV": 7.43, "interband_onset_eV": null, "reflectance_percent": {"450 nm": 40, "550 nm": 51, "633 nm": 52, "650 nm": 50}, "permittivity_at_633_nm": {"ε1": -0.73, "ε2": 13}, "interband_ε2": {"0.5 eV": 18, "0.75 eV": 15, "1 eV": 6.4, "1.25 eV": 7.4, "1.5 eV": 13, "2 eV": 13, "3 eV": 4.1, "5 eV": 3.0}, "plasmonic_quality_−ε1/ε2_at_633_nm": 0.05, "colour_CIELAB": {"L*": 76, "a*": -2, "b*": 11, "C*": 12}, "sunlight_absorbed_by_an_opaque_piece_percent": 54, "daylight_through_a_10_nm_film_percent": 44, "width_of_hyperbolic_range_eV": 0.17, "absorption_of_a_small_sphere_in_water_um2_per_um3": {"400 to 700 nm": 33, "700 to 1350 nm": 6.7}, "mean_interband_ε2_from_800_to_2500_nm": 11}, "structure": {"cell": {"a": 5.654, "c": 3.792}, "sites": [["Ba", "2e", 0, 0.5, 0.5], ["Rh", "1a", 0, 0, 0], ["N", "1b", 0, 0, 0.5]], "relaxed_in": "r²SCAN+rVV10", "starting_structure": "a calculated one from the Alexandria database"}, "ground_state": {"method": "r²SCAN+rVV10", "program": "dft", "energy_above_hull_meV_per_atom": 5, "magnetic_order": "ferromagnetic", "kind_of_order_is_decided_in_this_method": false}, "notes_on_the_results": {"notes": ["The free electrons' plasma energy is 3.47 eV (2.0 across c and 5.3 along c). The plasmon is given for light polarised along c, where the crystal conducts best. That polarisation's ε₁ first rises through zero at 1.37 eV, but with an ε₂ of 13 that is too damped to count as a plasmon. The lowest zero that is sharp, or has little loss, is the plasmon at 7.43 eV. By axis, the lowest plasmons are: none under 8 eV (a zero at 0.73 eV is too damped) across c and 7.43 eV (a zero at 1.37 eV is too damped) along c.", "Up to 8 eV, the mean ε₂ of the transitions between bands has local peaks of 18 at 0.6 eV, 13 at 1.6 eV, 5.9 at 3.8 eV and 3.0 at 7.0 eV. For light polarised along c, the ε₂ of the transitions between bands is already over 1 at 0.3 eV, the lowest energy that is looked at, so no onset is given. A clear window, in which it stays under 1 just above the plasmon, is looked for only where the plasmon lies under 5 eV.", "At 633 nm, by axis, ε is 4.4 + 14i across c and −11 + 12i along c. Depending on the polarisation, it reflects 43% across c and 68% along c, a contrast of 25 points.", "Between 0.5 and 5 eV, a small sphere of it in water absorbs with its most prominent peak at 4.44 eV, where its cross-section for each volume is 84 μm² per μm³ and ε is −1.5 + 3.4i for the polarisation that absorbs most. The sphere's plasmon needs ε₁ near −3.5 and a small ε₂.", "From 1.05 eV to 1.22 eV the crystal is hyperbolic: ε₁ is negative for one polarisation and positive for another, and in both larger in size than ε₂. The loss matters least at 1.12 eV, where ε is 7.2 + 6.3i across c and −15 + 8.1i along c. Its lower end is set by the positive ε₁, and just beyond it ε is 5.9 + 5.9i across c. Its upper end is set by the negative ε₁, and just beyond it ε is −7.8 + 8.4i along c.", "The remaining notes are on the crystal's structure and ground state.", "The magnetic order is undecided, since no order with opposed spins was tried. DFT often gives a metal weak moments that the real one lacks, so this one's may not be real."]}, "run_times": {"this_property": ["r²SCAN+rVV10 single point with independent-particle optics (4 atoms, 1,764 k-points, 441-point k-mesh for the optics, 72 bands, k·p interpolation between the k-points, spin-polarised): 30 s on 16 vCPUs (AMD EPYC)."]}}